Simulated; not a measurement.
{"formula": "MgRh3B", "space_group": "Pm-3m", "property": "relaxed structure and formation energy", "method": {"name": "r²SCAN", "program": "dft", "known_error": "On alloys and other crystals with few anions or none in our tests, it missed measured formation enthalpies by 0.05 eV per atom and volumes by 1.5% on average. Its competing phases and elements may have used any of our builds. Put on one zero, their energies agreed within 0.13 meV per atom in nine of ten, but about one magnetic run in fifty ended in another state."}, "notes": ["A learned potential took the relaxation's first steps, and DFT finished it. No distortion of lower symmetry was looked for, except any that an order of spins or orbitals brings, so the crystal may be unstable against one.", "The hull is built from a list of measured and predicted phases of these elements, in the same method. Most of those were relaxed by a learned potential and then loosely by DFT, which in a few left the potential's cell as it was.", "In our tests the cohesive energies of 22 transition metals missed by 0.4 eV per atom on average, and a compound carries its elements' errors in proportion.", "The states at the Fermi level are averaged over about 0.1 eV.", "The formation energy is relative to hcp Mg, fcc Rh and α-rhombohedral B.", "Our list of phases has no other structure of this formula, so none was compared."], "values": {"formation_energy_eV_per_atom": -0.414, "energy_above_hull_meV_per_atom": 48, "cohesive_energy_eV_per_atom": 5.26, "band_gap_eV": 0.0, "states_at_fermi_level_per_eV_per_atom": 0.64, "unenhanced_sommerfeld_coefficient_mJ_per_K2_per_mol_of_atoms": 1.52, "density_g_per_cm3": 8.46, "volume_Å3_per_atom": 13.49, "magnetic_order": "none", "dimensions_of_bonding": 3, "is_polar": false, "nearest_neighbours_Å": {"Rh–B": 2.04, "Mg–Rh": 2.88}, "neighbours": {"Mg": "12 Rh at 2.88 Å [cuboctahedron]", "Rh": "2 B at 2.04 Å (180° apart), 4 Mg at 2.88 Å and 8 Rh at 2.88 Å", "B": "6 Rh at 2.04 Å [BRh₆ octahedron]"}, "lowest_mixture_of_other_formulas": [{"formula": "Mg2Rh5B3", "space_group": "P4/mbm", "share_of_atoms": 0.4, "formation_energy_eV_per_atom": -0.557, "structure_is_by_analogy": true}, {"formula": "Mg3Rh5B2", "space_group": "P4/mbm", "share_of_atoms": 0.4, "formation_energy_eV_per_atom": -0.598, "structure_is_from": "the Materials Project"}, {"formula": "Rh", "share_of_atoms": 0.2}], "energy_above_that_mixture_meV_per_atom": 48}, "structure": {"cell": {"a": 4.071}, "sites": [["Mg", "1a", 0, 0, 0], ["Rh", "3c", 0, 0.5, 0.5], ["B", "1b", 0.5, 0.5, 0.5]], "relaxed_in": "r²SCAN", "before_relaxation": {"source": "a calculated one from the Alexandria database", "space_group": "Pm-3m", "cell": {"a": 4.107}, "sites": [["Mg", "1a", 0, 0, 0], ["Rh", "3c", 0, 0.5, 0.5], ["B", "1b", 0.5, 0.5, 0.5]]}}, "notes_on_the_results": {"notes": ["No lower state came from starting with parallel or opposed spins."]}, "run_times": {"relaxation_and_ground_state": ["The learned potential PET-MAD, first guess at the structure, which DFT may not use (5 atoms): 14 s on 4 vCPUs (AMD EPYC).", "r²SCAN single point, 11 runs: from 4 s (5 atoms, 500 k-points, light settings) to 12 s (10 atoms, 216 k-points, spin-polarised, light settings) on 4 vCPUs (AMD EPYC), summing to 74 s.", "r²SCAN relaxation (5 atoms, 9×9×9 k-mesh, 4 steps): 7 s on 4 vCPUs (AMD EPYC).", "r²SCAN single point with band energies (5 atoms, 686 k-points, bands at 140 k-points): 10 s on 4 vCPUs (AMD EPYC).", "Together these used 7.0 vCPU-minutes."]}}